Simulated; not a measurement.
{"material": "amorphous Al₀.₆Nb₀.₄O₁.₉ on GaAs", "family": "amorphous insulators on silicon, germanium and other cubic channels", "design": {"channel": "GaAs", "host": "Al", "guest": "Nb", "share": 0.4, "nitrogen": 0}, "what": "one cell of amorphous Al₀.₆Nb₀.₄O₁.₉", "formula": "Al23Nb15O72", "method": "Quenched from the melt with the learned potential PET-MAD, which also gave the vibrations, and relaxed with its cell in r²SCAN (our DFT code). The gap with vibrations is from one snapshot, so its difference from the gap at rest is noisy. A gap is at Γ. It passes over one filled level for every 20 anions, and up to as many empty ones that are spread over fewer than ten atoms. The number of empty levels that are passed over is 4 in r²SCAN, 4 in HSE06, and in dielectric-dependent PBE0 4 at rest and 3 in the snapshot. So those four gaps may not all end on the same level. With 3 empty levels passed over in each, and the same filled ones, the gaps would be 3.86, 4.96, 6.20 and 5.91 eV. Our DFT code is version 0.2.0, and VASP is version 6.6.1, in our patched build r10. PET-MAD gives forces in two ways, as the gradient of its energy and by a quicker direct prediction, which needn't agree with it. This cell was quenched with the gradient, and the glasses in the method's own check against measurements with the direct forces. The optical permittivity is from r²SCAN in VASP.", "check_against_measurements": {"summary": "This method failed its check, against internal photoemission from one group on 12 channels and photoemission from seven groups on silicon. Between channels, a change in the insulator's conduction edge over the channel's valence edge was 0.68 eV off (root mean square), where 0.5 was allowed and predicting no change gives 0.70. A change of insulator was 0.69 eV off for electrons, against 0.64, and 0.87 for holes, against 0.92. Without silica, both were about twice as far off as predicting no change. Against internal photoemission, the conduction edges of insulators other than silica lay 0.5 eV too low on silicon, on average, and 0.5 eV too high on germanium. Barriers for holes were 0.7 eV too high on average, and Al₂O₃'s and HfO₂'s on silicon 0.9 to 2.3 eV too high. Nine of the alloy channels weren't compared, SiGe among them. The channel's gap, which the barrier for electrons subtracts, is unchecked, as are the density, the permittivity and the bonds.", "properties": {}}, "caveats": ["By our own rule, a cell is partly crystallised if its cations' strongest Bragg peak is over half a perfect crystal's. Glassy ones have 0.15 to 0.4 of it, and some lie between.", "The hybrid's gaps of these glasses can miss those of real films by about 2 eV either way. Silica's is 9.9 eV against a measured 8.9 (Afanas'ev and Stesmans, 2000)."], "quench_ps": 13.8, "partly_crystallised": false, "density_g_cm3": 3.536, "optical_permittivity_zz": 3.345, "gap_ev": {"r2scan": 3.932, "hse06": 5.048, "dielectric_dependent_pbe0": 6.285, "dielectric_dependent_pbe0_with_vibrations": 5.906}, "cations": {"Al": {"anions_around": 4.391, "median_bond_angstrom": 1.805}, "Nb": {"anions_around": 5.533, "median_bond_angstrom": 1.965}}, "largest_force_left_ev_angstrom": 0.054, "structure_from_learned_potential": {"lattice_angstrom": [[11.435, 0.0, 0.0], [0.0, 11.435, 0.0], [0.0, 0.0, 11.435]], "sites_fractional": [["O", 0.2175, 0.813, 0.644], ["Nb", 0.6063, 0.0269, 0.1713], ["O", 0.1595, 0.3718, 0.2031], ["O", 0.6305, 0.6368, 0.1394], ["O", 0.6969, 0.4065, 0.4818], ["Nb", 0.6557, 0.4009, 0.8667], ["Nb", 0.3015, 0.4247, 0.0629], ["Nb", 0.063, 0.8062, 0.3012], ["Al", 0.3421, 0.9111, 0.2436], ["O", 0.3803, 0.809, 0.1262], ["Al", 0.4896, 0.9377, 0.4314], ["O", 0.5922, 0.6248, 0.5736], ["O", 0.6436, 0.4202, 0.6856], ["O", 0.3287, 0.5317, 0.1828], ["O", 0.3149, 0.0564, 0.1823], ["O", 0.3274, 0.6469, 0.5235], ["Al", 0.4228, 0.2931, 0.7197], ["O", 0.5257, 0.1453, 0.2507], ["O", 0.6811, 0.7849, 0.3262], ["O", 0.988, 0.2384, 0.6182], ["Al", 0.7121, 0.5267, 0.5937], ["Al", 0.3274, 0.8601, 0.7603], ["Al", 0.3353, 0.3251, 0.4896], ["O", 0.9656, 0.2689, 0.3382], ["O", 0.0191, 0.4446, 0.7269], ["O", 0.903, 0.155, 0.1233], ["O", 0.442, 0.9418, 0.8472], ["Al", 0.889, 0.5018, 0.8095], ["O", 0.797, 0.5895, 0.7128], ["O", 0.7703, 0.5577, 0.9202], ["O", 0.7222, 0.1937, 0.5935], ["Al", 0.9719, 0.6394, 0.035], ["O", 0.2057, 0.6894, 0.3155], ["O", 0.6549, 0.0447, 0.7858], ["O", 0.8671, 0.0182, 0.6866], ["Nb", 0.1354, 0.2817, 0.3258], ["O", 0.8353, 0.9599, 0.9725], ["Al", 0.6269, 0.3091, 0.5807], ["O", 0.3774, 0.1598, 0.7893], ["O", 0.6056, 0.0245, 0.4757], ["Al", 0.3816, 0.1871, 0.2302], ["O", 0.571, 0.5778, 0.8356], ["O", 0.1521, 0.3627, 0.4732], ["O", 0.7958, 0.6232, 0.4919], ["Nb", 0.7546, 0.041, 0.5488], ["Al", 0.755, 0.8309, 0.0083], ["Al", 0.7055, 0.66, 0.8219], ["Al", 0.16, 0.0351, 0.1543], ["O", 0.4771, 0.2834, 0.569], ["O", 0.8976, 0.1338, 0.8648], ["O", 0.7536, 0.8616, 0.5671], ["Nb", 0.5163, 0.0794, 0.8615], ["O", 0.0952, 0.7156, 0.0853], ["Al", 0.7989, 0.0098, 0.8276], ["Nb", 0.8128, 0.3613, 0.3671], ["O", 0.1897, 0.886, 0.1955], ["O", 0.5185, 0.8151, 0.5179], ["O", 0.7514, 0.027, 0.2243], ["O", 0.4699, 0.6845, 0.3118], ["O", 0.5543, 0.2713, 0.8234], ["O", 0.0884, 0.0398, 0.0251], ["O", 0.4164, 0.7238, 0.7391], ["O", 0.3705, 0.4527, 0.413], ["Nb", 0.909, 0.1043, 0.2749], ["Al", 0.0317, 0.3773, 0.5823], ["O", 0.6659, 0.4054, 0.0324], ["O", 0.9312, 0.4443, 0.4774], ["O", 0.9629, 0.6841, 0.338], ["O", 0.6306, 0.8639, 0.0993], ["O", 0.8406, 0.717, 0.0632], ["Nb", 0.2349, 0.1189, 0.6723], ["O", 0.8663, 0.0479, 0.4382], ["Al", 0.9669, 0.1381, 0.7258], ["Nb", 0.3983, 0.5686, 0.8332], ["O", 0.1752, 0.0694, 0.5321], ["O", 0.0693, 0.6141, 0.5566], ["Nb", 0.7533, 0.5392, 0.0982], ["O", 0.3064, 0.2326, 0.3604], ["O", 0.4001, 0.445, 0.7345], ["O", 0.8071, 0.3649, 0.8335], ["O", 0.2415, 0.8474, 0.8949], ["Nb", 0.2461, 0.7699, 0.0344], ["O", 0.1117, 0.0961, 0.7692], ["O", 0.3359, 0.9278, 0.4068], ["Al", 0.9504, 0.6009, 0.4674], ["O", 0.5688, 0.0894, 0.0176], ["Nb", 0.6838, 0.7508, 0.4795], ["O", 0.1066, 0.8638, 0.44], ["O", 0.7646, 0.2179, 0.3243], ["O", 0.2261, 0.5889, 0.7527], ["O", 0.9167, 0.5164, 0.1067], ["O", 0.3342, 0.9807, 0.6522], ["Al", 0.5691, 0.7624, 0.2102], ["Al", 0.2278, 0.9204, 0.5249], ["Nb", 0.338, 0.5978, 0.3408], ["Al", 0.198, 0.6624, 0.6151], ["O", 0.4281, 0.4542, 0.9602], ["Al", 0.4556, 0.6949, 0.5903], ["O", 0.3057, 0.6351, 0.9678], ["O", 0.5054, 0.916, 0.2726], ["O", 0.3564, 0.2824, 0.1135], ["O", 0.7174, 0.8031, 0.8608], ["O", 0.9992, 0.586, 0.8909], ["O", 0.2774, 0.2783, 0.6334], ["Al", 0.945, 0.0742, 0.9992], ["O", 0.0977, 0.1217, 0.2667], ["O", 0.9675, 0.9393, 0.2524], ["Al", 0.1195, 0.5083, 0.8289], ["O", 0.7615, 0.4583, 0.2537], ["O", 0.1871, 0.4276, 0.9423]]}, "structure_after_r2scan": {"lattice_angstrom": [[11.298, 0.145, -0.093], [0.145, 11.776, 0.0], [-0.093, 0.0, 11.176]], "sites_fractional": [["O", 0.2149, 0.8151, 0.6499], ["Nb", 0.609, 0.0211, 0.1724], ["O", 0.1562, 0.3632, 0.1961], ["O", 0.623, 0.6416, 0.1281], ["O", 0.6948, 0.4076, 0.4783], ["Nb", 0.6605, 0.3956, 0.8666], ["Nb", 0.303, 0.4183, 0.0677], ["Nb", 0.0649, 0.8043, 0.2967], ["Al", 0.3454, 0.9128, 0.2465], ["O", 0.3919, 0.8021, 0.1376], ["Al", 0.4868, 0.9402, 0.4398], ["O", 0.596, 0.6312, 0.5781], ["O", 0.6461, 0.4239, 0.6844], ["O", 0.322, 0.5243, 0.1894], ["O", 0.3158, 0.054, 0.1819], ["O", 0.3296, 0.6542, 0.5259], ["Al", 0.4238, 0.2911, 0.7231], ["O", 0.529, 0.1399, 0.2494], ["O", 0.6773, 0.7804, 0.3197], ["O", 0.9849, 0.243, 0.6193], ["Al", 0.7124, 0.527, 0.5877], ["Al", 0.328, 0.8589, 0.7672], ["Al", 0.3324, 0.3271, 0.4903], ["O", 0.9643, 0.2654, 0.3408], ["O", 0.023, 0.4463, 0.7242], ["O", 0.892, 0.1507, 0.1217], ["O", 0.4455, 0.9404, 0.8523], ["Al", 0.8915, 0.5004, 0.8109], ["O", 0.7991, 0.5848, 0.7092], ["O", 0.7736, 0.5552, 0.9187], ["O", 0.7233, 0.1972, 0.593], ["Al", 0.9718, 0.6429, 0.0371], ["O", 0.2102, 0.6943, 0.3096], ["O", 0.6551, 0.0366, 0.7663], ["O", 0.8743, 0.0217, 0.6829], ["Nb", 0.1339, 0.2773, 0.3224], ["O", 0.8313, 0.9545, 0.9646], ["Al", 0.6283, 0.3135, 0.5807], ["O", 0.3817, 0.158, 0.7897], ["O", 0.5934, 0.0323, 0.4879], ["Al", 0.3826, 0.1813, 0.2289], ["O", 0.569, 0.5705, 0.8358], ["O", 0.1523, 0.3593, 0.4715], ["O", 0.7949, 0.6219, 0.4854], ["Nb", 0.7485, 0.0452, 0.5522], ["Al", 0.7488, 0.8286, 0.0005], ["Al", 0.7009, 0.6519, 0.8174], ["Al", 0.1594, 0.0312, 0.1529], ["O", 0.4777, 0.287, 0.5698], ["O", 0.8895, 0.1343, 0.8656], ["O", 0.7591, 0.8676, 0.5525], ["Nb", 0.5198, 0.0725, 0.8559], ["O", 0.092, 0.7222, 0.0894], ["Al", 0.8, 0.0148, 0.8215], ["Nb", 0.8104, 0.3606, 0.3614], ["O", 0.1953, 0.8864, 0.1925], ["O", 0.521, 0.8182, 0.5222], ["O", 0.7546, 0.0202, 0.2308], ["O", 0.4751, 0.6748, 0.317], ["O", 0.5618, 0.2689, 0.8214], ["O", 0.0844, 0.0366, 0.0219], ["O", 0.417, 0.7246, 0.7463], ["O", 0.3666, 0.4557, 0.4232], ["Nb", 0.9109, 0.1023, 0.2764], ["Al", 0.0307, 0.3753, 0.5802], ["O", 0.6692, 0.4118, 0.0331], ["O", 0.9328, 0.4472, 0.4727], ["O", 0.9639, 0.6888, 0.3337], ["O", 0.6264, 0.8655, 0.096], ["O", 0.8379, 0.719, 0.0609], ["Nb", 0.2333, 0.1202, 0.6731], ["O", 0.8595, 0.0571, 0.4377], ["Al", 0.9646, 0.1439, 0.7268], ["Nb", 0.3979, 0.5641, 0.8379], ["O", 0.1673, 0.0675, 0.5334], ["O", 0.0709, 0.6205, 0.5526], ["Nb", 0.7528, 0.5468, 0.0978], ["O", 0.309, 0.2329, 0.36], ["O", 0.3952, 0.4383, 0.7433], ["O", 0.8164, 0.3654, 0.8358], ["O", 0.2451, 0.8476, 0.9057], ["Nb", 0.2489, 0.7669, 0.0438], ["O", 0.1121, 0.1056, 0.7753], ["O", 0.3328, 0.9291, 0.411], ["Al", 0.9508, 0.6, 0.4614], ["O", 0.579, 0.0857, 0.0122], ["Nb", 0.6861, 0.7526, 0.4766], ["O", 0.1071, 0.8608, 0.4395], ["O", 0.7595, 0.2256, 0.3122], ["O", 0.2278, 0.5929, 0.7534], ["O", 0.9195, 0.5256, 0.1132], ["O", 0.3297, 0.9792, 0.6577], ["Al", 0.5566, 0.7622, 0.2023], ["Al", 0.2233, 0.9214, 0.5296], ["Nb", 0.3407, 0.5973, 0.3459], ["Al", 0.1978, 0.6696, 0.6157], ["O", 0.4309, 0.4557, 0.9701], ["Al", 0.4589, 0.7019, 0.5952], ["O", 0.3074, 0.6362, 0.9736], ["O", 0.5066, 0.919, 0.2794], ["O", 0.3598, 0.2761, 0.1108], ["O", 0.7051, 0.7907, 0.8558], ["O", 0.0019, 0.5853, 0.8921], ["O", 0.2765, 0.2741, 0.6348], ["Al", 0.9384, 0.0682, 0.0002], ["O", 0.1, 0.1211, 0.2657], ["O", 0.9743, 0.9443, 0.2488], ["Al", 0.1227, 0.5114, 0.8263], ["O", 0.7578, 0.4638, 0.2524], ["O", 0.1924, 0.4291, 0.9392]]}, "run_times": ["r²SCAN and HSE06 on the channel's crystal in our DFT code (8 atoms): 46 s on 16 vCPUs (Intel Xeon).", "melt and quench of the insulator on the channel with PET-MAD, 10 runs (239 atoms): 715 to 1,659 s each on 16 vCPUs (AMD EPYC, Intel Xeon).", "r²SCAN relaxation of the stack in our DFT code, 10 runs (239 atoms): 242 to 901 s each on 16 vCPUs (Intel Xeon).", "melt, quench and vibrations of the glass with PET-MAD, on its energy's gradient, 6 runs (110 atoms): 4,054 to 4,277 s each on 4 vCPUs (AMD EPYC).", "r²SCAN relaxation of the glass in our DFT code, 6 runs (110 atoms): 140 to 361 s each on 16 vCPUs (AMD EPYC, Intel Xeon).", "levels of the glass in our DFT code, once with HSE06 and twice with dielectric-dependent PBE0, 6 runs (110 atoms): 184 to 586 s each on 16 vCPUs (AMD EPYC, Intel Xeon)."]}